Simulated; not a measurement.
{"formula": "C22H19CuN3O5S", "space_group": "P1", "property": "relaxed structure and formation energy", "method": {"name": "r²SCAN+rVV10", "program": "dft", "known_error": "On molecular and organic crystals with hydrogen in our tests, none with a Hubbard U, it put 14 formation energies 0.1 eV per atom below their measured enthalpies, and made volumes 5% too small, on average. Its competing phases and elements may have used any of our builds. Put on one zero, their energies agreed within 0.13 meV per atom in nine of ten, but about one magnetic run in fifty ended in another state."}, "notes": ["The hull is built from a list of measured and predicted phases of these elements, in the same method. Most of those were relaxed by a learned potential and then loosely by DFT, which in a few left the potential's cell as it was.", "In our tests the cohesive energies of 22 transition metals missed by 0.4 eV per atom on average, and a compound carries its elements' errors in proportion.", "The formation energy leaves out zero-point energy, which matters with so much hydrogen.", "The cohesive energy is relative to free atoms, and not to free molecules.", "An organic compound can lie far above the hull and still keep, since its bonds change only over high barriers.", "The groups are judged by their atoms' distances, and leave out bonds to metals.", "A label such as N1 counts that element's sites, in the structure's order.", "The formation energy is relative to N₂ molecules, H₂ molecules, fcc Cu, graphite, O₂ molecules and orthorhombic S₈.", "Our list of phases has no other structure of this formula, so none was compared.", "r²SCAN binds monovalent Cu in oxides too weakly against divalent Cu and the metal, by about 0.1 eV for each Cu atom in our test against measurement. So it makes Cu₂O unstable against CuO and Cu, though the real one is stable.", "Without a U, the gap in r²SCAN+rVV10 of a compound with moments on an open d shell can be several times too narrow.", "r²SCAN+rVV10 can choose the wrong magnetic order, or give one to a crystal that really has none."], "caution": "Some of these results are doubtful; see the notes after them.", "values": {"formation_energy_eV_per_atom": -0.191, "energy_above_hull_meV_per_atom": 224, "cohesive_energy_eV_per_atom": 5.09, "band_gap_eV": 1.72, "gap_is_direct": false, "least_direct_gap_eV": 1.87, "density_g_per_cm3": 1.72, "volume_Å3_per_atom": 9.51, "magnetic_order": "ferromagnetic", "kind_of_order_is_decided_in_this_method": false, "net_moment_μB_per_formula_unit": 1.0, "covalent_groups_of_non_metals_per_formula_unit": {"C10H11NO5S": 1, "C12H8N2": 1}, "dimensions_of_bonding": 0, "is_polar": true, "nearest_neighbours_Å": {"H–O": 1.0, "H–C": 1.08, "C–O": 1.24, "N–C": 1.32, "C–C": 1.36, "O–S": 1.45, "N–Cu": 1.96}, "neighbours": {"N1": "1 C at 1.47 Å, 1 S at 1.59 Å (C–N–S 113°) and 1 Cu at 1.96 Å", "N2 and N3": "2 C at 1.32 to 1.35 Å (119° apart) and 1 Cu at 1.99 Å", "H1, H2, H4, H5, H6, H7, H8, H9, H10, H11, H12, H13, H14, H15, H16, H17, H18 and H19": "1 C at 1.08 to 1.10 Å", "H3": "1 O at 1.00 Å, facing 1 O at 1.63 Å (O–H···O 162°)", "Cu": "3 N (1 at 1.96 and 2 at 1.99 Å) and 2 O at 1.96 and 2.48 Å [distorted CuN₃O₂ square pyramid]", "C1 and C20": "1 N at 1.35 Å and 2 C at 1.40 to 1.42 Å", "C2, C3, C8, C9, C10, C11, C12, C15, C16 and C21": "1 H at 1.08 to 1.09 Å and 2 C at 1.36 to 1.43 Å (C–C–C 119 to 121°)", "C4": "2 H at 1.09 and 1.10 Å (109° apart), 1 O at 1.42 Å and 1 C at 1.53 Å (O–C–C 110°)", "C5, C13 and C19": "3 C at 1.40 to 1.50 Å", "C6": "2 C at 1.39 Å (120° apart) and 1 S at 1.78 Å", "C7 and C14": "1 H at 1.08 Å, 1 N at 1.32 to 1.33 Å and 1 C at 1.40 Å (N–C–C 122°)", "C17": "2 O at 1.24 and 1.28 Å (125° apart) and 1 C at 1.52 Å", "C18": "3 H at 1.09 Å and 1 C at 1.50 Å", "C22": "1 H at 1.09 Å, 1 N at 1.47 Å and 2 C at 1.52 and 1.53 Å", "O1": "1 H at 1.00 Å, 1 C at 1.42 Å and 1 Cu at 2.48 Å (C–O–Cu 102°)", "O2": "1 C at 1.24 Å", "O3": "1 C at 1.28 Å and 1 Cu at 1.96 Å (C–O–Cu 111°)", "O4 and O5": "1 S at 1.45 Å", "S": "2 O at 1.45 Å, 1 N at 1.59 Å and 1 C at 1.78 Å"}, "shortest_distances_of_other_pairs_Å": {"Cu–C": 2.66}, "lowest_mixture_of_other_formulas": [{"formula": "C", "share_of_atoms": 0.428}, {"formula": "NH3·H2O", "space_group": "Pbca", "share_of_atoms": 0.275, "formation_energy_eV_per_atom": -0.675}, {"formula": "H2O", "space_group": "R-3", "share_of_atoms": 0.137, "formation_energy_eV_per_atom": -1.067, "structure_is_from": "the Materials Project"}, {"formula": "(NH4)2S", "space_group": "Fm-3m", "share_of_atoms": 0.072, "formation_energy_eV_per_atom": -0.377, "structure_is_from": "OQMD"}, {"formula": "(NH4)2CO3·H2O", "space_group": "Pnma", "share_of_atoms": 0.056, "formation_energy_eV_per_atom": -0.855, "structure_is_from": "OQMD"}, {"formula": "Cu3S2", "space_group": "P-42_1m", "share_of_atoms": 0.033, "formation_energy_eV_per_atom": -0.267, "structure_is_by_analogy": true}], "energy_above_that_mixture_meV_per_atom": 224}, "structure": {"cell": {"a": 6.164, "b": 8.993, "c": 10.163, "alpha": 107.78, "beta": 105.27, "gamma": 103.92}, "sites": [["N", "1a", 0.0017, 0.0026, -0.0023], ["N", "1a", 0.088, 0.7693, 0.7492], ["N", "1a", 0.7427, 0.8075, 0.5596], ["H", "1a", 0.0937, 0.386, -0.0068], ["H", "1a", 0.206, 0.4291, 0.3565], ["H", "1a", 0.309, 0.1833, 0.871], ["H", "1a", 0.2737, 0.1873, 0.6468], ["H", "1a", 0.2924, 0.8214, 0.964], ["H", "1a", 0.3153, 0.3128, 0.0773], ["H", "1a", 0.3512, 0.7759, 0.2439], ["H", "1a", 0.4505, 0.4954, 0.6233], ["H", "1a", 0.4488, 0.0958, 0.1855], ["H", "1a", 0.4797, 0.9086, 0.5208], ["H", "1a", 0.5309, 0.6444, 0.8916], ["H", "1a", 0.5659, 0.5994, 0.1344], ["H", "1a", 0.6814, 0.3591, 0.7937], ["H", "1a", 0.7734, 0.2661, 0.4289], ["H", "1a", 0.8337, 0.4675, 0.707], ["H", "1a", 0.8852, 0.288, 0.7204], ["H", "1a", 0.8786, 0.4643, 0.1774], ["H", "1a", 0.965, 0.2201, 0.1382], ["H", "1a", 0.9463, 0.017, 0.4018], ["Cu", "1a", 0.8753, 0.901, 0.7807], ["C", "1a", 0.0424, 0.6883, 0.6032], ["C", "1a", 0.1063, 0.5066, 0.3946], ["C", "1a", 0.1288, 0.0702, 0.4092], ["C", "1a", 0.1393, 0.2748, 0.9915], ["C", "1a", 0.1682, 0.5871, 0.5509], ["C", "1a", 0.1782, 0.0449, 0.2797], ["C", "1a", 0.2592, 0.7534, 0.8486], ["C", "1a", 0.3132, 0.1662, 0.5461], ["C", "1a", 0.3484, 0.5717, 0.6586], ["C", "1a", 0.392, 0.6532, 0.8065], ["C", "1a", 0.4105, 0.1157, 0.2864], ["C", "1a", 0.4958, 0.7543, 0.3139], ["C", "1a", 0.5475, 0.2382, 0.5555], ["C", "1a", 0.5662, 0.8293, 0.4686], ["C", "1a", 0.5926, 0.2113, 0.4238], ["C", "1a", 0.6126, 0.6553, 0.2533], ["C", "1a", 0.7036, 0.1251, 0.9187], ["C", "1a", 0.7465, 0.3438, 0.7023], ["C", "1a", 0.7981, 0.6285, 0.3473], ["C", "1a", 0.8563, 0.7087, 0.501], ["C", "1a", 0.9284, 0.5264, 0.2963], ["C", "1a", 0.9536, 0.1591, 0.0244], ["O", "1a", 0.1447, 0.1888, 0.8502], ["O", "1a", 0.5909, 0.2177, 0.9552], ["O", "1a", 0.6308, 1.0034, 0.793], ["O", "1a", 0.7224, 0.9207, 0.1294], ["O", "1a", 0.9672, 0.7531, 0.0569], ["S", "1a", 0.9436, 0.9163, 0.1053]], "relaxed_in": "r²SCAN+rVV10", "before_relaxation": {"source": "a measured one from the Crystallography Open Database", "space_group": "P1", "cell": {"a": 6.22, "b": 9.416, "c": 10.339, "alpha": 109.19, "beta": 105.14, "gamma": 103.45}, "sites": [["N", "1a", 0, 0, 0], ["N", "1a", 0.083, 0.7671, 0.7476], ["N", "1a", 0.7432, 0.8069, 0.5628], ["H", "1a", 0.1022, 0.3562, 0.0006], ["H", "1a", 0.1709, 0.4425, 0.3547], ["H", "1a", 0.2562, 0.1673, 0.8738], ["H", "1a", 0.289, 0.1827, 0.6305], ["H", "1a", 0.292, 0.8079, 0.9443], ["H", "1a", 0.2952, 0.2944, 0.0719], ["H", "1a", 0.3828, 0.7805, 0.2618], ["H", "1a", 0.4207, 0.508, 0.6225], ["H", "1a", 0.4421, 0.0989, 0.2017], ["H", "1a", 0.4959, 0.897, 0.5149], ["H", "1a", 0.5002, 0.6424, 0.8675], ["H", "1a", 0.5668, 0.6125, 0.1566], ["H", "1a", 0.6894, 0.3576, 0.7792], ["H", "1a", 0.7436, 0.2568, 0.4283], ["H", "1a", 0.826, 0.4451, 0.7035], ["H", "1a", 0.8656, 0.2907, 0.7154], ["H", "1a", 0.8782, 0.4763, 0.1949], ["H", "1a", 0.9658, 0.2038, 0.129], ["H", "1a", 0.984, 0.03, 0.4054], ["Cu", "1a", 0.8765, 0.8995, 0.7842], ["C", "1a", 0.0362, 0.6865, 0.602], ["C", "1a", 0.0914, 0.5088, 0.3915], ["C", "1a", 0.137, 0.0746, 0.4096], ["C", "1a", 0.1399, 0.2609, 0.9968], ["C", "1a", 0.1553, 0.5871, 0.547], ["C", "1a", 0.1812, 0.0475, 0.2801], ["C", "1a", 0.2553, 0.7518, 0.8441], ["C", "1a", 0.3198, 0.1676, 0.5446], ["C", "1a", 0.335, 0.5726, 0.6527], ["C", "1a", 0.3827, 0.6528, 0.798], ["C", "1a", 0.4103, 0.1163, 0.2875], ["C", "1a", 0.502, 0.7602, 0.3209], ["C", "1a", 0.5487, 0.2389, 0.5538], ["C", "1a", 0.572, 0.8307, 0.4737], ["C", "1a", 0.5908, 0.211, 0.4239], ["C", "1a", 0.6115, 0.6603, 0.2584], ["C", "1a", 0.7079, 0.1184, 0.9197], ["C", "1a", 0.7511, 0.3427, 0.7016], ["C", "1a", 0.7913, 0.631, 0.3493], ["C", "1a", 0.8506, 0.7087, 0.501], ["C", "1a", 0.9166, 0.529, 0.2958], ["C", "1a", 0.9548, 0.1527, 0.0271], ["O", "1a", 0.1449, 0.1782, 0.8559], ["O", "1a", 0.5991, 0.2113, 0.9555], ["O", "1a", 0.6354, 0.9993, 0.7968], ["O", "1a", 0.7299, 0.9235, 0.1308], ["O", "1a", 0.975, 0.7664, 0.0588], ["S", "1a", 0.9481, 0.9211, 0.1069]]}}, "measured": ["Measured at an unlisted temperature: a = 6.220 Å, b = 9.416 Å, c = 10.339 Å, α = 109.19°, β = 105.14° and γ = 103.45° (Wang et al., Zeitschrift für Kristallographie - New Crystal Structures 220, 606, 2005; COD 8101879). The relaxed volume is 6.3% smaller. In the measured cell, the relaxed fractional coordinates put every atom but H within 0.16 Å of its measured place, and every H within 0.34 Å. A measured place of H is often rough, above all where it was found with X-rays, which hardly see H and put it too near the atom that it is bonded to."], "notes_on_the_results": {"notes": ["DFT reaches this structure both by itself and after a learned potential has taken the relaxation's first steps. No distortion of lower symmetry was looked for, except any that an order of spins or orbitals brings, so the crystal may be unstable against one.", "The lowest orders that were compared lie within 1 meV per magnetic atom of each other, so in this method the crystal would order only below about 10 K, if at all, unless other pairs of spins couple more strongly.", "Its volume ends 6% smaller than in the measured structure from which it began. The calculation leaves out thermal and zero-point expansion.", "Through its 3 N and 2 O, Cu shares a corner with 1 S. Through its 1 N and 2 O, S shares a corner with 1 Cu. That count leaves out C.", "The strongest bonds, judged by their lengths, form separate CuC₂₂O₅N₃H₁₉S groups, and the shortest contact between those is H–O at 1.63 Å. Between atoms other than H it is O–O at 2.59 Å.", "The magnetic order is undecided, since the lowest states are too close to rank with confidence.", "The band gap runs from the top of the valence bands at a point near k = (−0.2, 0.35, 0.07) in the majority spin to the bottom of the conduction bands at the zone-boundary point k = (0.5, 0, 0) in the other. The least direct gap within one spin lies at Γ. Here k is in the reciprocal axes of the conventional cell."]}, "run_times": {"relaxation_and_ground_state": ["The learned potential PET-MAD, first guess at the structure, which DFT may not use (51 atoms): 51 s on 4 vCPUs (AMD EPYC).", "r²SCAN+rVV10 single point, 13 runs: from 9 s (51 atoms, 12 k-points, light settings) to 29 s (51 atoms, 24 k-points, spin-polarised) on 16 vCPUs, summing to 3.7 min.", "r²SCAN+rVV10 relaxation, 6 runs (spin-polarised): from 26 s (51 atoms, 24 k-points, 2 steps) to 2.1 min (51 atoms, 24 k-points, 15 steps) on 16 vCPUs (AMD EPYC), summing to 8.0 min.", "r²SCAN+rVV10 single point with band energies, 2 runs (51 atoms, 96 k-points, spin-polarised): 2.0 min (bands at 44 k-points) and 2.4 min (bands at 117 k-points) on 16 vCPUs (AMD EPYC).", "Together these used 4.4 vCPU-hours."]}}